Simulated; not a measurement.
{"material": "amorphous Pr₀.₆Al₀.₄O₁.₅ on Si", "family": "amorphous insulators on silicon, germanium and other cubic channels", "design": {"channel": "Si", "host": "Pr", "guest": "Al", "share": 0.4, "nitrogen": 0}, "what": "one periodic stack of amorphous Pr₀.₆Al₀.₄O₁.₅ and Si(001), with two interfaces", "formula": "Al18Pr28O85Si88", "method": "A stack is periodic, with two abrupt interfaces on Si(001), and has no native oxide, interlayer, hydrogen or fixed charge. The insulator has just enough extra anions to take the electrons of the faces' cut bonds. The insulator was melted and quenched between the faces by the learned potential PET-MAD, with every mass set to 25 u, under restraints that keep the channel whole, its back bonds free of anions, the anions apart and the film unpolarised. Then r²SCAN relaxed it for up to about eight steps at one k-point, with the channel's inner planes held, and lined up the two sides by the potentials at their atoms. The insulator's edges are medians over 6 cells of the glass alone, which PET-MAD quenched and r²SCAN relaxed. They are from PBE0 with 1/ε∞ of exact exchange, in one snapshot of PET-MAD's zero-point and 300 K vibrations. The channel's edges are HSE06's at r²SCAN's lattice, with the valence edge raised as spin–orbit coupling raises r²SCAN's. The code is our DFT code, but for the channel's lattice and spin–orbit shift and the glass's ε∞, which are VASP's.", "check_against_measurements": {"summary": "This method failed its check, against internal photoemission from one group on 12 channels and photoemission from seven groups on silicon. Between channels, a change in the insulator's conduction edge over the channel's valence edge was 0.68 eV off (root mean square), where 0.5 was allowed and predicting no change gives 0.70. A change of insulator was 0.69 eV off for electrons, against 0.64, and 0.87 for holes, against 0.92. Without silica, both were about twice as far off as predicting no change. Against internal photoemission, the conduction edges of insulators other than silica lay 0.5 eV too low on silicon, on average, and 0.5 eV too high on germanium. Barriers for holes were 0.7 eV too high on average, and Al₂O₃'s and HfO₂'s on silicon 0.9 to 2.3 eV too high. Nine of the alloy channels weren't compared, SiGe among them. The channel's gap, which the barrier for electrons subtracts, is unchecked, as are the density, the permittivity and the bonds.", "properties": {}}, "known_limit": "Where our DFT code holds a lanthanide's 4f shell in the core, it uses pslibrary's PAW files with an added f projector. That projector was set by agreement with VASP, so a repeat in VASP isn't wholly independent.", "caveats": ["The potential feels no long-range field, and it sets where the ions near the interface end up, and so the interface's dipole. Melting eight pairs again in r²SCAN moved their mean barriers by up to 0.7 eV, and the standard errors leave that out.", "A stack has a gap if r²SCAN gives it over 0.3 eV at its one k-point. The others are averaged in, and the mean is unsound if they are the majority.", "The learned potential treated Pr as La. DFT has Pr with its 4f shell in the core, so the edges leave out any 4f levels.", "By our own rule, a cell is partly crystallised if its cations' strongest Bragg peak is over half a perfect crystal's. Glassy ones have 0.15 to 0.4 of it, and some lie between.", "The hybrid's gaps of these glasses can miss those of real films by about 2 eV either way. Silica's is 9.9 eV against a measured 8.9 (Afanas'ev and Stesmans, 2000)."], "this_stack": {"electron_barrier_ev": 1.463, "hole_barrier_ev": 3.17, "r2scan_gap_at_one_k_point_ev": 1.189}, "mean_of_all_stacks": {"electron_barrier_ev": 1.783, "hole_barrier_ev": 2.85, "percent_with_a_gap": 100.0}, "partly_crystallised": false, "strongest_bragg_peak_of_the_cations": 0.183, "mean_atom_of_the_channel_faces": {"bonds_to_insulator_anions": 2.0, "bonds_to_insulator_cations": 0.0, "bonds_along_the_face": 0.0, "share_with_under_four_bonds": 0.0}, "largest_force_left_ev_angstrom": 0.074, "quench_ps": 14.1, "structure_from_learned_potential": {"lattice_angstrom": [[10.88, 0.0, 0.0], [0.0, 10.88, 0.0], [0.0, 0.0, 31.934]], "sites_fractional": [["Si", 0.0291, 0.0201, 0.4272], ["Si", 0.2376, 0.2341, 0.4224], ["Si", 0.9961, 0.4846, 0.4167], ["Si", 0.2833, 0.7823, 0.4277], ["Si", 0.491, 0.9891, 0.4264], ["Si", 0.7757, 0.2768, 0.4304], ["Si", 0.5266, 0.522, 0.429], ["Si", 0.7465, 0.7181, 0.4321], ["Si", 0.1341, 0.3714, 0.3782], ["Si", 0.3818, 0.124, 0.3825], ["Si", 0.1312, 0.8757, 0.3848], ["Si", 0.3837, 0.6304, 0.3862], ["Si", 0.6291, 0.3763, 0.3862], ["Si", 0.8755, 0.1241, 0.3878], ["Si", 0.6344, 0.8691, 0.3887], ["Si", 0.8753, 0.6262, 0.3812], ["Si", 0.9973, 0.2464, 0.3406], ["Si", 0.252, 0.0014, 0.3404], ["Si", 0.0032, 0.7533, 0.3413], ["Si", 0.258, 0.5068, 0.341], ["Si", 0.504, 0.2537, 0.3417], ["Si", 0.7513, 0.9987, 0.3438], ["Si", 0.506, 0.7538, 0.3421], ["Si", 0.7493, 0.4992, 0.3403], ["Si", 0.125, 0.125, 0.2981], ["Si", 0.375, 0.375, 0.2981], ["Si", 0.125, 0.625, 0.2981], ["Si", 0.375, 0.875, 0.2981], ["Si", 0.625, 0.125, 0.2981], ["Si", 0.875, 0.375, 0.2981], ["Si", 0.625, 0.625, 0.2981], ["Si", 0.875, 0.875, 0.2981], ["Si", 0.0, 0.0, 0.2555], ["Si", 0.25, 0.25, 0.2555], ["Si", 0.0, 0.5, 0.2555], ["Si", 0.25, 0.75, 0.2555], ["Si", 0.5, 0.0, 0.2555], ["Si", 0.75, 0.25, 0.2555], ["Si", 0.5, 0.5, 0.2555], ["Si", 0.75, 0.75, 0.2555], ["Si", 0.125, 0.375, 0.2129], ["Si", 0.375, 0.125, 0.2129], ["Si", 0.125, 0.875, 0.2129], ["Si", 0.375, 0.625, 0.2129], ["Si", 0.625, 0.375, 0.2129], ["Si", 0.875, 0.125, 0.2129], ["Si", 0.625, 0.875, 0.2129], ["Si", 0.875, 0.625, 0.2129], ["Si", 0.0, 0.25, 0.1703], ["Si", 0.25, 0.0, 0.1703], ["Si", 0.0, 0.75, 0.1703], ["Si", 0.25, 0.5, 0.1703], ["Si", 0.5, 0.25, 0.1703], ["Si", 0.75, 0.0, 0.1703], ["Si", 0.5, 0.75, 0.1703], ["Si", 0.75, 0.5, 0.1703], ["Si", 0.125, 0.125, 0.1278], ["Si", 0.375, 0.375, 0.1278], ["Si", 0.125, 0.625, 0.1278], ["Si", 0.375, 0.875, 0.1278], ["Si", 0.625, 0.125, 0.1278], ["Si", 0.875, 0.375, 0.1278], ["Si", 0.625, 0.625, 0.1278], ["Si", 0.875, 0.875, 0.1278], ["Si", 0.0011, 0.0029, 0.0856], ["Si", 0.2532, 0.243, 0.0851], ["Si", 0.0015, 0.5014, 0.0857], ["Si", 0.2455, 0.7525, 0.0869], ["Si", 0.5086, 0.9947, 0.0839], ["Si", 0.7453, 0.2512, 0.085], ["Si", 0.5039, 0.4987, 0.086], ["Si", 0.7522, 0.7471, 0.0828], ["Si", 0.1248, 0.372, 0.0455], ["Si", 0.386, 0.1214, 0.0421], ["Si", 0.1334, 0.8845, 0.0432], ["Si", 0.3695, 0.6226, 0.0482], ["Si", 0.6276, 0.3796, 0.0406], ["Si", 0.8695, 0.1236, 0.0438], ["Si", 0.6277, 0.8679, 0.0374], ["Si", 0.8828, 0.6227, 0.0401], ["Si", 0.9776, 0.2694, 0.0049], ["Si", 0.2904, 0.9761, 0.9986], ["Si", 0.9982, 0.7702, 0.002], ["Si", 0.2704, 0.4786, 0.0054], ["Si", 0.4832, 0.2705, 0.9999], ["Si", 0.7788, 0.9793, 0.9973], ["Si", 0.4722, 0.75, 0.0028], ["Si", 0.7775, 0.4786, 0.9975], ["O", 0.0097, 0.0226, 0.562], ["O", 0.7804, 0.3177, 0.7664], ["O", 0.5367, 0.5934, 0.6126], ["Pr", 0.3647, 0.2688, 0.6073], ["O", 0.1122, 0.1416, 0.8878], ["Pr", 0.313, 0.0146, 0.8703], ["O", 0.3248, 0.5259, 0.7686], ["O", 0.6515, 0.9028, 0.6656], ["Pr", 0.7118, 0.7996, 0.6013], ["O", 0.6639, 0.5575, 0.7824], ["Pr", 0.2773, 0.3555, 0.814], ["O", 0.4387, 0.3869, 0.6667], ["O", 0.3058, 0.8478, 0.7286], ["O", 0.8234, 0.6908, 0.6586], ["O", 0.9489, 0.5571, 0.7917], ["O", 0.4631, 0.4747, 0.472], ["O", 0.1835, 0.4611, 0.624], ["Pr", 0.562, 0.2868, 0.887], ["O", 0.1397, 0.1523, 0.8023], ["Pr", 0.9948, 0.8032, 0.5176], ["Pr", 0.8779, 0.8668, 0.6968], ["Pr", 0.4933, 0.7693, 0.6894], ["Al", 0.7812, 0.2896, 0.8209], ["Pr", 0.2489, 0.4877, 0.4959], ["O", 0.1281, 0.1921, 0.6641], ["O", 0.2152, 0.5196, 0.9604], ["O", 0.3283, 0.2709, 0.7489], ["O", 0.6262, 0.1622, 0.7254], ["Al", 0.6664, 0.7285, 0.7838], ["Al", 0.0399, 0.6841, 0.7803], ["O", 0.8905, 0.3818, 0.4334], ["Pr", 0.289, 0.6629, 0.6077], ["O", 0.7801, 0.1893, 0.5863], ["O", 0.0081, 0.425, 0.6968], ["O", 0.0151, 0.29, 0.5382], ["Pr", 0.9744, 0.6009, 0.6217], ["O", 0.3624, 0.9938, 0.8001], ["O", 0.5331, 0.2258, 0.9553], ["O", 0.3049, 0.6527, 0.6811], ["O", 0.9571, 0.3551, 0.6168], ["O", 0.142, 0.4598, 0.8771], ["Al", 0.0267, 0.1483, 0.8413], ["O", 0.7915, 0.7378, 0.7464], ["O", 0.4962, 0.391, 0.8178], ["O", 0.731, 0.8697, 0.8131], ["O", 0.3775, 0.8577, 0.9852], ["O", 0.5456, 0.0613, 0.4657], ["Pr", 0.1496, 0.1401, 0.5195], ["Al", 0.9947, 0.2848, 0.6684], ["O", 0.4955, 0.6511, 0.966], ["O", 0.8811, 0.3729, 0.986], ["O", 0.7417, 0.9667, 0.5548], ["O", 0.8686, 0.9795, 0.6308], ["O", 0.6877, 0.3691, 0.6416], ["Pr", 0.5718, 0.02, 0.7898], ["O", 0.2691, 0.0764, 0.5823], ["O", 0.7701, 0.4598, 0.5646], ["O", 0.2379, 0.3332, 0.5547], ["Al", 0.1837, 0.7765, 0.6976], ["O", 0.7328, 0.4229, 0.8497], ["O", 0.1331, 0.1297, 0.4362], ["Pr", 0.2242, 0.461, 0.7013], ["Al", 0.6032, 0.6009, 0.9298], ["O", 0.5135, 0.3227, 0.5574], ["Al", 0.098, 0.3866, 0.5794], ["O", 0.242, 0.7383, 0.475], ["O", 0.1002, 0.6741, 0.7308], ["O", 0.0699, 0.7574, 0.9578], ["O", 0.2472, 0.033, 0.9537], ["Al", 0.5961, 0.5177, 0.8334], ["O", 0.0081, 0.9793, 0.4752], ["O", 0.3735, 0.6321, 0.5374], ["O", 0.3529, 0.2391, 0.8756], ["Al", 0.3964, 0.9713, 0.5878], ["Pr", 0.1179, 0.9791, 0.6263], ["Al", 0.5166, 0.7844, 0.8716], ["Pr", 0.3453, 0.7305, 0.7899], ["O", 0.89, 0.8742, 0.9892], ["O", 0.5532, 0.6868, 0.8291], ["O", 0.6011, 0.5501, 0.6996], ["O", 0.7432, 0.265, 0.4801], ["O", 0.5425, 0.5096, 0.8897], ["O", 0.9361, 0.0044, 0.8438], ["Pr", 0.9013, 0.4369, 0.5087], ["Pr", 0.6128, 0.1307, 0.5277], ["O", 0.7692, 0.029, 0.9495], ["O", 0.0542, 0.5316, 0.4612], ["O", 0.4261, 0.8952, 0.5403], ["O", 0.1379, 0.7018, 0.8259], ["O", 0.7299, 0.5293, 0.9526], ["Pr", 0.2254, 0.0657, 0.7437], ["Pr", 0.2027, 0.6704, 0.9074], ["O", 0.9217, 0.7455, 0.8732], ["O", 0.1374, 0.8893, 0.8827], ["O", 0.3587, 0.7745, 0.8736], ["O", 0.111, 0.7554, 0.6451], ["Al", 0.7874, 0.1854, 0.7353], ["O", 0.6357, 0.7451, 0.9067], ["Pr", 0.8199, 0.5308, 0.7283], ["O", 0.0955, 0.9284, 0.7003], ["Al", 0.8677, 0.9418, 0.7967], ["O", 0.6388, 0.6149, 0.4464], ["O", 0.2668, 0.2872, 0.4687], ["O", 0.3841, 0.8883, 0.4409], ["Al", 0.7965, 0.3439, 0.6019], ["O", 0.5108, 0.085, 0.5999], ["O", 0.9316, 0.2775, 0.8401], ["Al", 0.8607, 0.0467, 0.5799], ["Pr", 0.5243, 0.3812, 0.7431], ["Pr", 0.6667, 0.1125, 0.6518], ["O", 0.5437, 0.8127, 0.7593], ["O", 0.0628, 0.5283, 0.5524], ["Al", 0.3202, 0.7839, 0.5231], ["O", 0.0453, 0.2055, 0.9654], ["O", 0.6799, 0.1689, 0.835], ["O", 0.365, 0.3655, 0.9893], ["O", 0.8333, 0.0418, 0.7566], ["Al", 0.5695, 0.479, 0.6512], ["Pr", 0.9346, 0.5168, 0.8597], ["Pr", 0.0411, 0.999, 0.9379], ["O", 0.9914, 0.8408, 0.7899], ["O", 0.8624, 0.2033, 0.6873], ["Al", 0.0355, 0.8283, 0.8457], ["O", 0.8858, 0.7323, 0.5732], ["Pr", 0.5628, 0.5094, 0.5404], ["Pr", 0.2032, 0.3088, 0.9256], ["O", 0.1897, 0.8046, 0.5559], ["Pr", 0.7547, 0.9108, 0.8885], ["O", 0.5426, 0.945, 0.8658], ["O", 0.8251, 0.7442, 0.4736], ["O", 0.3689, 0.8677, 0.6293]]}, "structure_after_r2scan": {"lattice_angstrom": [[10.88, 0.0, 0.0], [0.0, 10.88, 0.0], [0.0, 0.0, 31.934]], "sites_fractional": [["Si", 0.0216, 0.0175, 0.4259], ["Si", 0.2318, 0.2289, 0.4231], ["Si", 0.9922, 0.4773, 0.4149], ["Si", 0.277, 0.78, 0.4266], ["Si", 0.4875, 0.9845, 0.427], ["Si", 0.7665, 0.277, 0.4299], ["Si", 0.5167, 0.5209, 0.4277], ["Si", 0.7461, 0.7056, 0.4321], ["Si", 0.1327, 0.3658, 0.3777], ["Si", 0.3793, 0.1213, 0.3834], ["Si", 0.1265, 0.8747, 0.384], ["Si", 0.3787, 0.6307, 0.3849], ["Si", 0.6214, 0.3746, 0.3857], ["Si", 0.8696, 0.1241, 0.3877], ["Si", 0.6346, 0.8659, 0.3904], ["Si", 0.8737, 0.621, 0.38], ["Si", 0.9941, 0.2435, 0.3402], ["Si", 0.2503, 0.0004, 0.3404], ["Si", 0.0008, 0.7511, 0.3407], ["Si", 0.2552, 0.5041, 0.3406], ["Si", 0.4999, 0.2503, 0.3413], ["Si", 0.7487, 0.9963, 0.3436], ["Si", 0.5059, 0.7535, 0.3421], ["Si", 0.7454, 0.4958, 0.3398], ["Si", 0.125, 0.125, 0.2981], ["Si", 0.375, 0.375, 0.2981], ["Si", 0.125, 0.625, 0.2981], ["Si", 0.375, 0.875, 0.2981], ["Si", 0.625, 0.125, 0.2981], ["Si", 0.875, 0.375, 0.2981], ["Si", 0.625, 0.625, 0.2981], ["Si", 0.875, 0.875, 0.2981], ["Si", 0.0, 0.0, 0.2555], ["Si", 0.25, 0.25, 0.2555], ["Si", 0.0, 0.5, 0.2555], ["Si", 0.25, 0.75, 0.2555], ["Si", 0.5, 0.0, 0.2555], ["Si", 0.75, 0.25, 0.2555], ["Si", 0.5, 0.5, 0.2555], ["Si", 0.75, 0.75, 0.2555], ["Si", 0.125, 0.375, 0.2129], ["Si", 0.375, 0.125, 0.2129], ["Si", 0.125, 0.875, 0.2129], ["Si", 0.375, 0.625, 0.2129], ["Si", 0.625, 0.375, 0.2129], ["Si", 0.875, 0.125, 0.2129], ["Si", 0.625, 0.875, 0.2129], ["Si", 0.875, 0.625, 0.2129], ["Si", 0.0, 0.25, 0.1703], ["Si", 0.25, 0.0, 0.1703], ["Si", 0.0, 0.75, 0.1703], ["Si", 0.25, 0.5, 0.1703], ["Si", 0.5, 0.25, 0.1703], ["Si", 0.75, 0.0, 0.1703], ["Si", 0.5, 0.75, 0.1703], ["Si", 0.75, 0.5, 0.1703], ["Si", 0.125, 0.125, 0.1278], ["Si", 0.375, 0.375, 0.1278], ["Si", 0.125, 0.625, 0.1278], ["Si", 0.375, 0.875, 0.1278], ["Si", 0.625, 0.125, 0.1278], ["Si", 0.875, 0.375, 0.1278], ["Si", 0.625, 0.625, 0.1278], ["Si", 0.875, 0.875, 0.1278], ["Si", 0.0005, 0.0036, 0.0852], ["Si", 0.2513, 0.2455, 0.0843], ["Si", 0.0003, 0.5022, 0.0853], ["Si", 0.2463, 0.7518, 0.0869], ["Si", 0.5051, 0.9982, 0.0833], ["Si", 0.7424, 0.254, 0.0845], ["Si", 0.5018, 0.4999, 0.0852], ["Si", 0.7512, 0.7486, 0.0828], ["Si", 0.1243, 0.3758, 0.044], ["Si", 0.382, 0.1242, 0.0401], ["Si", 0.1344, 0.8841, 0.0431], ["Si", 0.3666, 0.6221, 0.0465], ["Si", 0.6234, 0.3812, 0.0387], ["Si", 0.8674, 0.1263, 0.0438], ["Si", 0.6258, 0.871, 0.0376], ["Si", 0.8793, 0.6228, 0.0395], ["Si", 0.9747, 0.2722, 0.0047], ["Si", 0.2867, 0.9763, 0.9967], ["Si", 0.9974, 0.7707, 0.003], ["Si", 0.2674, 0.4813, 0.0012], ["Si", 0.4792, 0.2725, 0.9969], ["Si", 0.7784, 0.9807, 0.9974], ["Si", 0.4716, 0.753, 0.0029], ["Si", 0.7741, 0.4808, 0.9956], ["O", 0.9808, 0.0198, 0.5589], ["O", 0.7436, 0.3201, 0.7629], ["O", 0.5156, 0.608, 0.613], ["Pr", 0.3352, 0.2688, 0.6051], ["O", 0.0884, 0.1448, 0.8858], ["Pr", 0.2911, 0.0159, 0.8707], ["O", 0.2851, 0.5304, 0.7672], ["O", 0.6298, 0.8995, 0.6618], ["Pr", 0.6818, 0.7908, 0.6006], ["O", 0.6514, 0.5683, 0.7826], ["Pr", 0.2519, 0.3551, 0.8107], ["O", 0.4054, 0.3955, 0.6633], ["O", 0.283, 0.8511, 0.7286], ["O", 0.8016, 0.6832, 0.6601], ["O", 0.9304, 0.5616, 0.7872], ["O", 0.4471, 0.4799, 0.4705], ["O", 0.1541, 0.4799, 0.6205], ["Pr", 0.5382, 0.2952, 0.8841], ["O", 0.1126, 0.16, 0.8], ["Pr", 0.982, 0.8061, 0.5189], ["Pr", 0.8628, 0.8655, 0.6935], ["Pr", 0.4679, 0.7743, 0.6888], ["Al", 0.7533, 0.2908, 0.8176], ["Pr", 0.2309, 0.4845, 0.4956], ["O", 0.1008, 0.2028, 0.6546], ["O", 0.2114, 0.5233, 0.9561], ["O", 0.3056, 0.271, 0.7452], ["O", 0.5968, 0.1631, 0.721], ["Al", 0.6445, 0.735, 0.7819], ["Al", 0.0191, 0.6906, 0.7768], ["O", 0.8826, 0.3805, 0.4331], ["Pr", 0.2697, 0.6714, 0.6069], ["O", 0.7583, 0.1936, 0.5844], ["O", 0.9858, 0.4297, 0.6949], ["O", 0.9842, 0.3034, 0.5351], ["Pr", 0.9572, 0.6088, 0.6201], ["O", 0.3385, 0.0012, 0.7995], ["O", 0.5322, 0.229, 0.9524], ["O", 0.2808, 0.6604, 0.6801], ["O", 0.9272, 0.3713, 0.6143], ["O", 0.115, 0.4633, 0.8735], ["Al", 0.0012, 0.1506, 0.8396], ["O", 0.7702, 0.7498, 0.7452], ["O", 0.4704, 0.4005, 0.8139], ["O", 0.7057, 0.8741, 0.8113], ["O", 0.3784, 0.8608, 0.9842], ["O", 0.5356, 0.0555, 0.4674], ["Pr", 0.116, 0.1495, 0.5184], ["Al", 0.9677, 0.2942, 0.6644], ["O", 0.5028, 0.6549, 0.9669], ["O", 0.8783, 0.3745, 0.9848], ["O", 0.7058, 0.9711, 0.5592], ["O", 0.8523, 0.9908, 0.6313], ["O", 0.6544, 0.3727, 0.6367], ["Pr", 0.5472, 0.0204, 0.789], ["O", 0.2445, 0.0763, 0.5775], ["O", 0.7408, 0.4653, 0.5603], ["O", 0.2073, 0.3379, 0.5536], ["Al", 0.1621, 0.7858, 0.6953], ["O", 0.7076, 0.4228, 0.8466], ["O", 0.1265, 0.1249, 0.4369], ["Pr", 0.2007, 0.4691, 0.6988], ["Al", 0.5989, 0.6035, 0.9278], ["O", 0.4822, 0.3225, 0.555], ["Al", 0.0683, 0.3979, 0.5761], ["O", 0.2325, 0.7348, 0.4737], ["O", 0.0665, 0.6852, 0.7254], ["O", 0.06, 0.7608, 0.9569], ["O", 0.24, 0.0285, 0.9513], ["Al", 0.5737, 0.5234, 0.8307], ["O", 0.9929, 0.9759, 0.4735], ["O", 0.3497, 0.6254, 0.538], ["O", 0.3313, 0.2432, 0.8739], ["Al", 0.3727, 0.9735, 0.5872], ["Pr", 0.093, 0.9892, 0.624], ["Al", 0.4936, 0.785, 0.8706], ["Pr", 0.323, 0.7314, 0.7897], ["O", 0.8925, 0.8789, 0.9929], ["O", 0.5222, 0.6904, 0.8265], ["O", 0.5751, 0.546, 0.6996], ["O", 0.7271, 0.2695, 0.4791], ["O", 0.5294, 0.5147, 0.8882], ["O", 0.91, 0.0054, 0.8403], ["Pr", 0.8771, 0.4604, 0.5048], ["Pr", 0.5948, 0.1418, 0.528], ["O", 0.7787, 0.021, 0.9478], ["O", 0.049, 0.5275, 0.459], ["O", 0.4118, 0.8815, 0.5439], ["O", 0.1177, 0.712, 0.8221], ["O", 0.728, 0.531, 0.95], ["Pr", 0.2044, 0.0673, 0.7441], ["Pr", 0.1718, 0.6726, 0.9028], ["O", 0.9015, 0.745, 0.8696], ["O", 0.1121, 0.8944, 0.8803], ["O", 0.3351, 0.7765, 0.8733], ["O", 0.0874, 0.7669, 0.6427], ["Al", 0.7587, 0.1884, 0.7313], ["O", 0.6216, 0.7463, 0.9023], ["Pr", 0.7972, 0.5413, 0.7253], ["O", 0.0778, 0.9395, 0.6981], ["Al", 0.8416, 0.9428, 0.7924], ["O", 0.633, 0.6076, 0.4454], ["O", 0.2555, 0.2838, 0.4696], ["O", 0.379, 0.8841, 0.4404], ["Al", 0.7686, 0.3515, 0.5983], ["O", 0.4813, 0.093, 0.5995], ["O", 0.9034, 0.2778, 0.8363], ["Al", 0.8351, 0.0465, 0.5794], ["Pr", 0.5029, 0.3721, 0.74], ["Pr", 0.6473, 0.1092, 0.6475], ["O", 0.5201, 0.8166, 0.7574], ["O", 0.0357, 0.5405, 0.5488], ["Al", 0.3037, 0.779, 0.5226], ["O", 0.0413, 0.2063, 0.9652], ["O", 0.6499, 0.1723, 0.8328], ["O", 0.3598, 0.3662, 0.9847], ["O", 0.804, 0.0438, 0.7525], ["Al", 0.5409, 0.4839, 0.6497], ["Pr", 0.9062, 0.5187, 0.8546], ["Pr", 0.0286, 0.0008, 0.9388], ["O", 0.9697, 0.8473, 0.7867], ["O", 0.8348, 0.2143, 0.684], ["Al", 0.0107, 0.8362, 0.8427], ["O", 0.8645, 0.7423, 0.5734], ["Pr", 0.537, 0.5093, 0.5393], ["Pr", 0.1834, 0.3141, 0.9226], ["O", 0.172, 0.8032, 0.5543], ["Pr", 0.7321, 0.9176, 0.8853], ["O", 0.5184, 0.9466, 0.8647], ["O", 0.8259, 0.7131, 0.4749], ["O", 0.3394, 0.8794, 0.6311]]}, "definitions": "The barrier for holes is the channel's valence edge less the insulator's, and that for electrons is the insulator's conduction edge less the channel's. By our own rule, the glass's valence edge passes over one filled level for every 20 anions, which in oxides usually puts it 0.2 to 0.7 eV under the highest, and with nitrogen can put it further. Its conduction edge passes over up to as many empty levels that are spread over fewer than ten atoms.", "run_times": ["r²SCAN and HSE06 on the channel's crystal in our DFT code (8 atoms): 26 s on 16 vCPUs (Intel Xeon).", "melt, quench and vibrations of the glass with PET-MAD, 6 runs (100 atoms): 1,958 to 5,308 s each on 4 vCPUs (AMD EPYC).", "r²SCAN relaxation of the glass in our DFT code, 6 runs (100 atoms): 185 to 759 s each on 16 vCPUs (AMD EPYC, Intel Xeon).", "levels of the glass in our DFT code, once with HSE06 and twice with dielectric-dependent PBE0, 6 runs (100 atoms): 222 to 476 s each on 16 vCPUs (AMD EPYC, Intel Xeon).", "melt and quench of the insulator on the channel with PET-MAD, 10 runs (219 atoms): 736 to 1,455 s each on 16 vCPUs (AMD EPYC, Intel Xeon).", "r²SCAN relaxation of the stack in our DFT code, 10 runs (219 atoms): 156 to 563 s each on 16 vCPUs (AMD EPYC, Intel Xeon)."]}